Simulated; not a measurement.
{"formula": "Y12Ni6Ag", "space_group": "Im-3", "property": "magnetic ground state among collinear orders", "method": {"name": "r²SCAN", "program": "dft", "known_error": "On metals with no moment on V to Ni or in an f shell in our tests, it told rightly whether a magnet has a net moment or is an antiferromagnet in 4 of 7, gave moments to 7 of 18 that have no magnetic order, and made weak magnets' moments several times too large. Its competing phases and elements may have used any of our builds. Put on one zero, their energies agreed within 0.13 meV per atom in nine of ten, but about one magnetic run in fifty ended in another state."}, "notes": ["The moments are spins alone, and a site's is that within a sphere whose radius is about 0.4 of its atom's shortest bond.", "r²SCAN can give a metal moments that are too large, or that the real one lacks, and can choose the wrong order."], "caution": "Some of these results are doubtful; see the notes after them.", "structure": {"cell": {"a": 9.703}, "sites": [["Y", "24g", 0, 0.1873, 0.3038], ["Ni", "12e", 0.1221, 0, 0.5], ["Ag", "2a", 0, 0, 0]], "relaxed_in": "r²SCAN", "starting_structure": "a calculated one from the Alexandria database"}, "values": {"magnetic_order": "ferromagnetic", "kind_of_order_is_decided_in_this_method": true, "net_moment_μB_per_formula_unit": 3.54, "magnetisation_T": 0.09, "site_moments_μB": {"Y": 0.06, "Ni": 0.07, "Ag": 0.18}, "spin_polarisation_at_fermi_level_percent": -19, "list_of_orders": [{"order": "parallel spins", "energy_meV_per_magnetic_atom": 0}, {"order": "parallel spins on Ag with the smaller Ag opposed (0.2 μB on only half of the Ag)", "energy_meV_per_magnetic_atom": 30}, {"order": "no moments", "energy_meV_per_magnetic_atom": 59}]}, "ground_state": {"method": "r²SCAN", "program": "dft", "energy_above_hull_meV_per_atom": 15}, "notes_on_the_results": {"notes": ["By their coarse meshes of k-points, the list's energies can be several meV off.", "The polarisation is averaged over about 0.1 eV, and is negative since it favours the minority spin.", "This is the lowest state found from four collinear starts. The list's distances and energies, per Ag, are from rougher runs with fewer k-points, on the structure relaxed from parallel spins. With the two compared states relaxed and with the full k-points, the best other state lies 61 meV per Ag higher. Most of the moment lies outside the spheres of the atoms that count as magnetic, so these energies aren't couplings between those atoms' spins."]}}